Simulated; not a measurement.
{"subject": "A step of wet etching: the Ge–Ge bond of GeH(GeH₃)₂–GeH₃, attacked in water by water, helped by NH₃, with 3 further water molecules", "context": "The cluster is a free molecule that stands for one site of germanium, with no lattice to hold it. The etchant is met in ammonia and the SC-1 clean. Clusters and etchants are crossed systematically, so this needn't be a workable etch, and one step's rate isn't a film's etch rate.", "cluster_smiles": "[GeH3][GeH:1]([GeH3])[GeH3:2]", "etchant_smiles": "[OH2:3].N", "numbered_atoms": "1 is the centre, 2 leaves it, and 3 or an atom like it attacks. Protons on N, O, S and halogens are free to move, so the names are of the starting forms.", "total_charge": 0, "method": {"search": "A learned potential (OrbMol-v2), with a correction for the solvent that we fitted to DFT, searched at random for the complexes, intermediates and saddles, with protons passing directly or by way of the other molecules. It kept only paths on which the named etchant breaks the named bond, though a water may bind the centre too, and which leave the cluster's other bonds whole. So an attack by another of the molecules, on another bond or on a capping group may be faster. Most of that search ran on a quicker network that we taught to copy the potential, which then refined the lowest. All structures are closed shells, so no path by way of radicals, or of the solid's own electrons and holes, was searched.", "structures_and_vibrations": "B3LYP-D4 in PySCF, in a C-PCM continuum of water with SMD's radii (but at least 2 Å for metals), then converged the lowest candidates, followed each saddle downhill to both its ends by relaxations in short steps, and gave the vibrations, by differences of its forces. Its basis is def2-SVP on H to F, and def2-TZVP on heavier atoms without the main groups' f functions, with diffuse functions on N, chalcogens and halogens. Every structure, vibration and energy here is from DFT or beyond. ", "energies": "Final energies are single points by PySCF, in the def2-TZVPD basis with density fitting, in SMD's continuum of water at 25 °C, with SMD18's radii for Br and I and at least 2 Å for each metal. Elements past Kr have def2's scalar-relativistic core potentials, and there is no other relativity, no spin–orbit coupling and no counterpoise correction. The second continuum is C-PCM, with 1.2 times the van der Waals radii (1.32 Å for H, and at least 2.4 Å for metals) and no surface tensions. The values in a vacuum are on the same structures. There most ions with two or more negative charges don't bind their last electrons, which only the basis holds in. CCSD(T) is a composite estimate of its basis limit in a vacuum, with ωB97M-V's solvation energy added: Hartree–Fock in quadruple zeta, MP2's correlation extrapolated from triple and quadruple zeta (both by PySCF), and Psi4's DLPNO-CCSD(T) less its local MP2 in triple zeta, with its normal cut-offs, but for a tight one on pairs and looser ones on triples. The bases are jun-cc-pV(n+d)Z for H, B to F and Al to Cl, cc-pwCVnZ for the d block, and aug-cc-pwCVnZ less its highest diffuse shell for the heavier p block, with core potentials from Cu on. The d block's outer cores and the heavier p block's d shells are correlated, and other cores are frozen. On 14 small reactions of ours, the local approximation was 0.014 eV (0.6% of their mean size) from canonical CCSD(T) on average, and at most 0.04 eV (3%), and bound every complex a little too weakly.", "charges_and_bond_orders": "Charges, Wiberg's bond orders (both in intrinsic atomic orbitals) and frontier levels are ωB97M-V's in SMD. Atoms are numbered by their lines in that point's own structure, and angles are in degrees.", "free_energies": "A free energy adds to each method's energy the zero-point and thermal terms of a rigid rotor and harmonic oscillator, with Grimme's free-rotor entropy for soft modes, at 1 mol/L. Each state is the lowest arrangement that was found for it, with no symmetry number or entropy of conformers, so values are for one bond. Changes of conformer and of hydrogen bonds, the moves of protons away from an intermediate's centre or within the reactants' and products' complexes, and a metal's uptake of water are all taken to be fast.", "barriers_and_rates": "The barrier is the largest rise in free energy along the path, from the separate reactants, their complex, or any intermediate that is reached before that rise's top. B3LYP-D4, with estimated thermal terms, judges which minima off the path are so reached. But where such a minimum seemed deep enough to raise the barrier, and its way in lay within about 30 kJ/mol of that top, ωB97M-V at 25 °C settles it for all methods. Every method's barrier is along the path that is lowest by ωB97M-V, which needn't be its own lowest. Rates are Eyring's, with no tunnelling or recrossing. The continuum is that of pure water at 25 °C at every temperature, which is a rough stand-in for a hot or concentrated bath, and its own entropy is counted in the energy. Bringing molecules together costs a gas's entropy here, so a barrier from the separate reactants probably grows too fast with temperature, by roughly 15 kJ/mol in 100 K, and these rates give no reliable activation energy."}, "known_errors": "These calculations missed their check against measurements, in every method. On 31 measured rates of molecules in water, ωB97M-V's barriers are 13 kJ/mol (17%) off on average, which is over a hundredfold in rate. It orders 49 of 53 clearly different pairs of molecules' rates rightly, but its differences are about as far off as the measured ones are large. Against 19 etch rates of Si, Ge and their compounds, each taken as one site's barrier, it's 27 kJ/mol (30%) off, and orders only 16 of 21 clear pairs rightly, so it doesn't predict selectivities. Its 22 activation energies are 30 kJ/mol (51%) too low on average. No molecule tested an oxidation, fluoride's attack on Si, or any bond of Si or Ge but Si–O, and nothing tested HfO₂, ZrO₂, a low-k film or any III–V compound but AlN. For bonds of Ge, ωB97M-V rightly makes SiGe slower than Si in TMAH, but with a barrier 40 kJ/mol (46%) too high. That of Ge in H₂O₂ is 57 (83%) too high, which wrongly makes it slower than Si there, though it really etches far faster. Water's own path also runs in such a bath, so a barrier above water's doesn't mean that this etchant slows the step. In our own tests, three new searches in place of the one, with an earlier and less thorough way of following them up, moved 102 barriers by 4 kJ/mol (6%) on average, 13 of them by over 10, and by at most 26. Converging and vibrating the structures again in a triple-zeta basis on every atom moved 21 smaller cases' barriers by 1.2 kJ/mol (1.4%) on average, and by at most 4. The forces leave out the grid's response. Adding it, on a finer grid, moved 34 structures' free energies by 0.3 kJ/mol on average (0.4% of a typical barrier), and by at most 3.", "separate_reactants": {"about": "The zero of every level is the cluster alone at 1 mol/L, and the etchant together with its waters at 1 mol/L, each in the continuum.", "cluster": {"centre": "Ge2", "centre's_charge": 0.02, "centre's_neighbours": [{"atoms": "Ge2–Ge4", "group": "GeH₃, which leaves", "length_ang": 2.438, "bond_order": 0.99, "charge": 0.28}, {"atoms": "Ge2–Ge1", "group": "GeH₃", "length_ang": 2.437, "bond_order": 0.99, "charge": 0.28, "angle_from_the_leaving_atom": 110}, {"atoms": "Ge2–Ge3", "group": "GeH₃", "length_ang": 2.438, "bond_order": 0.99, "charge": 0.28, "angle_from_the_leaving_atom": 110}, {"atoms": "Ge2–H8", "group": "H", "length_ang": 1.548, "bond_order": 0.96, "charge": -0.07, "angle_from_the_leaving_atom": 109}], "highest_filled_eV": -9.278, "lowest_empty_eV": 1.232}, "etchant_with_its_waters": {"molecules": "NH₃ + 4 H₂O", "highest_filled_eV": -10.638, "imaginary_modes_counted_as_real_per_cm": ["34i"]}}, "mechanism": "direct: no adduct of the new group was found to lie on the path", "lowest_path_found": [{"point": "the reactants' complex", "molecules": "Ge₄H₁₀ + NH₃ + 4 H₂O", "free_energy_at_25_C_kJ_per_mol": {"ωB97M-V": 25.9, "PBE0-D3(BJ)": 24.3, "r²SCAN-D4": 26.3, "LC-ωPBE-D3(BJ)": 23.6, "ωB97M-V in C-PCM": 46.8}, "energy_without_thermal_terms_by_ωB97M-V_kJ_per_mol": -33.3, "centre": "Ge2", "centre's_charge": 0.02, "centre's_neighbours": [{"atoms": "Ge2–Ge4", "group": "GeH₃, which leaves", "length_ang": 2.436, "bond_order": 0.99, "charge": 0.27}, {"atoms": "Ge2–Ge1", "group": "GeH₃", "length_ang": 2.438, "bond_order": 0.99, "charge": 0.28, "angle_from_the_leaving_atom": 111}, {"atoms": "Ge2–Ge3", "group": "GeH₃", "length_ang": 2.441, "bond_order": 0.99, "charge": 0.28, "angle_from_the_leaving_atom": 112}, {"atoms": "Ge2–H13", "group": "H", "length_ang": 1.55, "bond_order": 0.96, "charge": -0.07, "angle_from_the_leaving_atom": 107}]}, {"point": "held point 1", "what": "No lower saddle was found for this part, in which Ge2–O8 forms and Ge2–Ge4 breaks. In its place this is the structure relaxed with Ge2–Ge4 held apart, from which DFT falls to the bonded side when it's let go.", "force_left_on_that_bond_eV_per_ang": 0.13, "free_energy_at_25_C_kJ_per_mol": {"ωB97M-V": 127.0, "PBE0-D3(BJ)": 130.8, "r²SCAN-D4": 128.4, "LC-ωPBE-D3(BJ)": 138.5, "ωB97M-V in C-PCM": 141.5}, "energy_without_thermal_terms_by_ωB97M-V_kJ_per_mol": 75.6, "centre": "Ge2", "centre's_charge": 0.53, "centre's_neighbours": [{"atoms": "Ge2–Ge4", "group": "GeH₃, which leaves", "length_ang": 3.996, "bond_order": 0.04, "charge": -0.41}, {"atoms": "Ge2–Ge1", "group": "GeH₃", "length_ang": 2.443, "bond_order": 0.97, "charge": 0.26, "angle_from_the_leaving_atom": 75}, {"atoms": "Ge2–Ge3", "group": "GeH₃", "length_ang": 2.444, "bond_order": 0.96, "charge": 0.26, "angle_from_the_leaving_atom": 75}, {"atoms": "Ge2–O8", "group": "OH", "length_ang": 1.876, "bond_order": 0.67, "charge": -0.8, "hydrogen_bonds_accepted": 2, "angle_from_the_leaving_atom": 177}, {"atoms": "Ge2–H13", "group": "H", "length_ang": 1.537, "bond_order": 0.95, "charge": -0.07, "angle_from_the_leaving_atom": 79}]}, {"point": "intermediate 1", "what": "an intermediate with the bond broken and a new group on the centre", "molecules": "Ge₃H₈O + GeH₃⁻ + NH₄⁺ + 3 H₂O", "free_energy_at_25_C_kJ_per_mol": {"ωB97M-V": 123.1, "PBE0-D3(BJ)": 121.2, "r²SCAN-D4": 116.8, "LC-ωPBE-D3(BJ)": 136.7, "ωB97M-V in C-PCM": 128.2}, "energy_without_thermal_terms_by_ωB97M-V_kJ_per_mol": 65.9, "centre": "Ge2", "centre's_charge": 0.55, "centre's_neighbours": [{"atoms": "Ge2–Ge4", "group": "GeH₃, which leaves", "length_ang": 4.378, "bond_order": 0, "charge": -0.39}, {"atoms": "Ge2–Ge1", "group": "GeH₃", "length_ang": 2.442, "bond_order": 0.96, "charge": 0.26, "angle_from_the_leaving_atom": 83}, {"atoms": "Ge2–Ge3", "group": "GeH₃", "length_ang": 2.441, "bond_order": 0.96, "charge": 0.26, "angle_from_the_leaving_atom": 84}, {"atoms": "Ge2–O5", "group": "OH", "length_ang": 1.851, "bond_order": 0.7, "charge": -0.8, "hydrogen_bonds_accepted": 2, "angle_from_the_leaving_atom": 45}, {"atoms": "Ge2–H13", "group": "H", "length_ang": 1.543, "bond_order": 0.95, "charge": -0.08, "angle_from_the_leaving_atom": 146}]}, {"point": "saddle 1", "what": "Between the two ends of its descents, H20 moves from O5 to Ge4.", "unstable_mode_per_cm": "1365i", "that_mode_mostly_changes": ["O5–H20", "Ge4–H20"], "free_energy_at_25_C_kJ_per_mol": {"ωB97M-V": 148.2, "PBE0-D3(BJ)": 135.4, "r²SCAN-D4": 124.4, "LC-ωPBE-D3(BJ)": 147.9, "ωB97M-V in C-PCM": 150.0}, "energy_without_thermal_terms_by_ωB97M-V_kJ_per_mol": 104.3, "centre": "Ge2", "centre's_charge": 0.56, "centre's_neighbours": [{"atoms": "Ge2–Ge4", "group": "GeH₄, which leaves", "length_ang": 4.152, "bond_order": 0, "charge": -0.06}, {"atoms": "Ge2–Ge1", "group": "GeH₃", "length_ang": 2.442, "bond_order": 0.96, "charge": 0.24, "angle_from_the_leaving_atom": 146}, {"atoms": "Ge2–Ge3", "group": "GeH₃", "length_ang": 2.446, "bond_order": 0.95, "charge": 0.23, "angle_from_the_leaving_atom": 72}, {"atoms": "Ge2–O5", "group": "O", "length_ang": 1.81, "bond_order": 0.8, "charge": -0.9, "hydrogen_bonds_accepted": 3, "angle_from_the_leaving_atom": 43}, {"atoms": "Ge2–H13", "group": "H", "length_ang": 1.552, "bond_order": 0.92, "charge": -0.1, "angle_from_the_leaving_atom": 98}], "other_changing_bonds": [{"atoms": "Ge4–H20", "length_ang": 1.781, "bond_order": 0.62}, {"atoms": "O5–H20", "length_ang": 1.319, "bond_order": 0.33}], "other_imaginary_modes_counted_as_real_per_cm": ["10i"]}, {"point": "the products' complex", "molecules": "Ge₃H₈O + GeH₄ + NH₃ + 3 H₂O", "free_energy_at_25_C_kJ_per_mol": {"ωB97M-V": 47.8, "PBE0-D3(BJ)": 58.1, "r²SCAN-D4": 49.2, "LC-ωPBE-D3(BJ)": 48.3, "ωB97M-V in C-PCM": 60.3}, "energy_without_thermal_terms_by_ωB97M-V_kJ_per_mol": 1.3, "centre": "Ge2", "centre's_charge": 0.55, "centre's_neighbours": [{"atoms": "Ge2–Ge4", "group": "GeH₄, which leaves", "length_ang": 4.483, "bond_order": 0, "charge": 0.38}, {"atoms": "Ge2–Ge1", "group": "GeH₃", "length_ang": 2.44, "bond_order": 0.97, "charge": 0.26}, {"atoms": "Ge2–Ge3", "group": "GeH₃", "length_ang": 2.444, "bond_order": 0.96, "charge": 0.26}, {"atoms": "Ge2–O5", "group": "OH", "length_ang": 1.838, "bond_order": 0.73, "charge": -0.83, "hydrogen_bonds_accepted": 2}, {"atoms": "Ge2–H13", "group": "H", "length_ang": 1.547, "bond_order": 0.94, "charge": -0.09}], "imaginary_modes_counted_as_real_per_cm": ["10i"]}], "barrier": {"at_25_C_kJ_per_mol": {"ωB97M-V": 148.2, "PBE0-D3(BJ)": 135.4, "r²SCAN-D4": 128.4, "LC-ωPBE-D3(BJ)": 147.9, "ωB97M-V in C-PCM": 150.0}, "range_over_the_methods_kJ_per_mol": 21.6, "that_range_as_percent_of_ωB97M-V's_barrier": 15, "by_ωB97M-V_it_runs": "from the separate reactants to saddle 1", "its_parts_by_ωB97M-V_kJ_per_mol": {"energy_in_a_vacuum": 119.4, "the_continuum": -15.2, "zero_point_energy": -9.3, "thermal_enthalpy": -0.1, "minus_T_times_entropy": 53.4}, "the_same_rise_by_the_structures'_B3LYP-D4_kJ_per_mol": 140.4}, "rates": [{"celsius": 25, "barrier_by_ωB97M-V_kJ_per_mol": 148.2, "log10_of_the_rate_per_second_with_1_mol_per_L_of_etchant": {"ωB97M-V": -13.2, "PBE0-D3(BJ)": -10.9, "r²SCAN-D4": -9.7, "LC-ωPBE-D3(BJ)": -13.1, "ωB97M-V in C-PCM": -13.5}, "log10_of_the_dilute_rate_constant_from_the_separate_reactants_by_ωB97M-V_L_per_mol_s": -13.2}, {"celsius": 80, "barrier_by_ωB97M-V_kJ_per_mol": 158.6, "log10_of_the_rate_per_second_with_1_mol_per_L_of_etchant": {"ωB97M-V": -10.6, "PBE0-D3(BJ)": -8.7, "r²SCAN-D4": -7.5, "LC-ωPBE-D3(BJ)": -10.5, "ωB97M-V in C-PCM": -10.8}}], "net_reaction": {"about": "That bond's reaction with the neutral reagent, between separate molecules in the continuum with no explicit water, each at 1 mol/L but for water, which is pure. Against eight measured equilibria, ωB97M-V's net reactions are 28 kJ/mol (109%) too favourable for the four in which HF replaces a borate's OH, and 6 (47%) off on average for the rest.", "smiles": "O + [GeH3][GeH]([GeH3])[GeH3] >> [GeH4] + [OH][GeH]([GeH3])[GeH3]", "free_energy_at_25_C_kJ_per_mol": {"ωB97M-V": 14.8, "PBE0-D3(BJ)": 26.7, "r²SCAN-D4": 15.5, "LC-ωPBE-D3(BJ)": 20.4, "CCSD(T)": 21.9, "ωB97M-V in C-PCM": 16.1}, "energy_without_thermal_terms_by_ωB97M-V_kJ_per_mol": 35.4}, "other_saddles_or_held_points": {"about": "These are the structures' own B3LYP-D4 energies, with no thermal terms, above the reactants' complex. None is on the paths above.", "list": [{"between": ["intermediate 1", "an intermediate with the bond broken and a new group on the centre"], "is_a_saddle": true, "energy_kJ_per_mol": 144.1, "changing_bonds_ang": ["O–H 1.20", "O–H 1.22"]}, {"between": ["the products' complex", "an intermediate with the bond broken and a new group on the centre"], "is_a_saddle": true, "energy_kJ_per_mol": 144.4, "changing_bonds_ang": ["Ge–H 1.93", "O–H 1.17"]}]}, "starts_in_the_search": 9768, "series": ["Ge–GeH₃, with H or GeH₃ on the centre, in which what changes is the number of GeH₃ groups on the centre", "GeH–GeH₃, with SiH₃ or GeH₃ on the centre, in which what changes is the number of GeH₃ groups on the centre", "MH with three M′H₃ groups, one of which leaves, in which what changes is the elements M and M′", "GeH(GeH₃)₂–GeH₃ with each etchant"], "structures_ang": {"the separate cluster": ["Ge -1.952 -0.707 1.010", "Ge -0.328 0.468 -0.377", "Ge 1.312 1.591 1.034", "Ge 0.790 -1.099 -1.873", "H -2.678 0.264 1.966", "H -1.239 -1.776 1.866", "H -3.017 -1.417 0.147", "H -1.069 1.530 -1.226", "H 0.633 2.601 1.985", "H 2.067 0.556 1.895", "H 2.350 2.356 0.183", "H 1.827 -0.380 -2.762", "H 1.528 -2.177 -1.052", "H -0.224 -1.810 -2.795"], "the reactants' complex": ["Ge -2.605 1.260 -0.774", "Ge -2.063 -1.117 -0.754", "Ge -2.410 -2.073 1.464", "Ge 0.192 -1.524 -1.582", "O 0.267 0.636 2.091", "N 1.110 2.211 -2.096", "O 2.051 1.857 0.420", "O 1.391 -1.855 2.105", "O 3.599 -0.436 0.979", "H -1.797 2.012 0.304", "H -2.267 1.895 -2.142", "H -4.106 1.491 -0.494", "H -3.041 -1.829 -1.723", "H -2.044 -1.068 2.575", "H -3.893 -2.466 1.652", "H -1.553 -3.341 1.660", "H 0.288 -1.156 -3.079", "H 0.558 -3.017 -1.432", "H 1.233 -0.694 -0.817", "H 1.328 1.398 -2.677", "H 0.861 1.127 1.469", "H 1.492 3.028 -2.578", "H -0.610 0.666 1.681", "H 0.092 2.312 -2.110", "H 1.709 2.015 -0.524", "H 2.381 2.713 0.730", "H 0.925 -2.410 1.461", "H 0.896 -0.998 2.104", "H 2.900 -1.019 1.345", "H 3.114 0.384 0.742"], "held point 1": ["Ge 1.799 1.217 0.497", "Ge 0.131 0.084 -0.883", "Ge -0.919 1.454 -2.612", "Ge -1.917 2.881 1.103", "O -1.587 -0.215 2.555", "N 0.720 -1.825 2.576", "O -0.547 -2.180 -3.848", "O 1.051 -1.290 -1.770", "O 1.348 -3.169 0.183", "H 1.533 1.036 2.002", "H 1.830 2.721 0.169", "H 3.184 0.615 0.168", "H -0.877 -0.775 -0.103", "H -0.728 2.951 -2.305", "H -0.254 1.139 -3.970", "H -2.426 1.153 -2.720", "H -2.586 3.671 2.327", "H -3.026 3.323 0.038", "H -0.898 4.055 0.730", "H -1.599 0.638 2.043", "H -1.838 0.042 3.456", "H 0.579 -2.537 3.300", "H 1.521 -1.241 2.840", "H -0.133 -1.219 2.512", "H 0.042 -1.876 -3.117", "H -0.793 -1.363 -4.307", "H 1.882 -0.970 -2.156", "H 1.316 -2.533 -0.575", "H 2.262 -3.488 0.208", "H 0.929 -2.298 1.662"], "intermediate 1": ["Ge 1.209 1.838 -3.040", "Ge 2.025 1.319 -0.798", "Ge 3.718 -0.436 -0.688", "Ge -0.772 -2.032 -1.132", "O 0.569 0.719 0.175", "N -3.176 -0.154 1.076", "O -1.401 -1.851 2.462", "O -1.688 2.161 0.486", "O 0.768 -0.169 2.721", "H 0.969 0.535 -3.827", "H -0.119 2.617 -2.952", "H 2.240 2.694 -3.804", "H 2.425 2.581 -0.005", "H 3.853 -0.952 0.759", "H 3.314 -1.612 -1.598", "H 5.086 0.104 -1.155", "H -2.351 -1.959 -1.408", "H -0.910 -3.191 -0.024", "H -0.470 -3.044 -2.331", "H 0.194 -0.105 -0.258", "H -3.387 -0.620 0.186", "H -2.554 -0.781 1.645", "H -2.677 0.750 0.882", "H -4.050 0.028 1.579", "H -0.611 -1.271 2.601", "H -1.154 -2.421 1.710", "H -0.810 1.709 0.371", "H -1.572 2.752 1.245", "H 0.751 0.219 1.807", "H 0.579 0.574 3.314"], "saddle 1": ["Ge -0.413 2.771 0.234", "Ge 1.272 1.108 0.836", "Ge 0.997 0.362 3.149", "Ge 2.213 -2.933 0.977", "O 1.026 -0.336 -0.226", "N -1.474 -1.291 0.149", "O -1.480 1.339 -3.215", "O -3.256 0.099 -1.553", "O 0.761 -0.123 -2.820", "H -0.375 3.969 1.208", "H -1.820 2.143 0.301", "H -0.195 3.315 -1.195", "H 2.704 1.655 0.590", "H 2.158 -0.540 3.620", "H 0.905 1.562 4.118", "H -0.313 -0.448 3.273", "H 2.392 -4.190 0.049", "H 3.629 -2.861 1.655", "H 1.361 -3.551 2.145", "H 1.573 -1.433 0.261", "H -0.487 -0.910 -0.017", "H -2.164 -0.788 -0.456", "H -1.721 -1.160 1.135", "H -1.498 -2.293 -0.064", "H -1.300 2.224 -2.860", "H -0.629 0.839 -3.083", "H -3.707 0.792 -1.047", "H -2.639 0.588 -2.159", "H 0.913 -0.181 -1.823", "H 1.568 0.273 -3.182"], "the products' complex": ["Ge 1.605 -2.018 0.782", "Ge -0.663 -1.409 0.121", "Ge -1.520 -2.711 -1.761", "Ge 0.269 1.733 3.179", "O -0.605 0.350 -0.408", "N -2.697 1.775 0.519", "O 2.694 0.233 -2.500", "O 1.811 1.514 -0.244", "O -0.082 0.504 -3.126", "H 2.523 -2.070 -0.455", "H 1.584 -3.421 1.425", "H 2.191 -1.016 1.794", "H -1.645 -1.446 1.316", "H -1.976 -4.104 -1.276", "H -2.726 -1.996 -2.406", "H -0.431 -2.905 -2.834", "H -0.462 0.407 2.920", "H 0.045 2.166 4.640", "H -0.276 2.820 2.238", "H 1.776 1.547 2.931", "H -1.403 0.881 -0.063", "H -3.561 1.641 -0.011", "H 2.475 0.672 -1.640", "H -2.905 1.534 1.491", "H 0.889 0.384 -3.063", "H 2.839 -0.697 -2.265", "H 2.205 1.264 0.606", "H 0.900 1.114 -0.230", "H -2.492 2.777 0.503", "H -0.364 0.476 -2.182"]}, "run_times": ["search by a learned potential (OrbMol-v2) plus a model of solvation (30 atoms): 439 s on 32 vCPUs (AMD EPYC).", "convergence of saddles, with the descents to their ends, by B3LYP-D4 in C-PCM water, in PySCF, 4 runs (30 atoms): 1,046 to 1,884 s each on 16 vCPUs (AMD EPYC).", "relaxation of the lowest candidates by B3LYP-D4 in C-PCM water, in PySCF, 3 runs (30 atoms): 622 to 978 s each on 16 vCPUs (AMD EPYC, Intel Xeon).", "vibrations by B3LYP-D4 in C-PCM water, in PySCF, 5 runs (30 atoms): 693 to 1,468 s each on 32 vCPUs (AMD EPYC, Intel Xeon).", "def2-TZVPD single points in PySCF, in four functionals in SMD water, and in ωB97M-V also in C-PCM and a vacuum, 7 runs (30 atoms): 580 to 938 s each on 8 vCPUs (AMD EPYC).", "search by a learned potential (OrbMol-v2) plus a model of solvation, 3 runs (12 to 16 atoms): 18 to 433 s each on 16 vCPUs (AMD EPYC).", "relaxation of the lowest candidates by B3LYP-D4 in C-PCM water, in PySCF (14 atoms): 34 s on 8 vCPUs (Intel Xeon).", "vibrations by B3LYP-D4 in C-PCM water, in PySCF, 2 runs (12 to 14 atoms): 192 to 214 s each on 16 vCPUs (AMD EPYC).", "relaxation of the lowest candidates by B3LYP-D4 in C-PCM water, in PySCF, 4 runs (3 to 16 atoms): 17 to 155 s each on 4 vCPUs (AMD EPYC).", "vibrations by B3LYP-D4 in C-PCM water, in PySCF, 3 runs (3 to 16 atoms): 7 to 267 s each on 4 vCPUs (AMD EPYC).", "search by a learned potential (OrbMol-v2) plus a model of solvation, 2 runs (3 to 5 atoms): 10 to 15 s each on 4 vCPUs (AMD EPYC).", "def2-TZVPD single points in PySCF, in four functionals in SMD water, and in ωB97M-V also in C-PCM and a vacuum, 5 runs (3 to 16 atoms): 18 to 184 s each on 4 vCPUs (AMD EPYC)."]}